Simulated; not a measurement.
{"formula": "ZrI3", "space_group": "Pmmn", "property": "a calculation that gave no result", "of": "the cohesive energy", "method": {"name": "diffusion Monte Carlo on cohesion, starting from the crystal as relaxed in r²SCAN+rVV10", "program": "Quantum ESPRESSO 7.5", "in_general": "Fixed-node diffusion Monte Carlo on LDA's orbitals with ccECP pseudopotentials, extrapolated from two supercells and two time steps, without vibrations or spin–orbit coupling. In our tests this set-up missed twelve simple crystals' measurements without zero-point energy (Goldzak et al., 2022) by 0.05 eV per atom on average and 0.12 at most. r²SCAN's average was 0.06. This set-up missed some compounds of Ti or later groups' metals by up to 0.8. Quantum ESPRESSO gives the crystal's orbitals and size corrections, and QMCPACK its energy. The free atoms are QMCPACK's on PySCF's orbitals, or PySCF's alone for H, Li, Be, Na and Mg. Our own scripts extrapolate the energies.", "caveats": ["An early structure has it in P6₃/mcm. This is the later one, in Pmmn, with Zr in pairs."]}, "notes": ["Its times may leave out other runs that it had begun."], "structure": {"origin_choice": 2, "cell": {"a": 6.627, "b": 12.664, "c": 7.317}, "sites": [["Zr", "4f", 0.0171, 0.25, 0.2468], ["I", "2a", 0.25, 0.25, 0.9146], ["I", "2b", 0.25, 0.75, 0.4305], ["I", "4e", 0.25, 0.0838, 0.4135], ["I", "4e", 0.25, 0.5886, 0.9139]], "relaxed_in": "r²SCAN+rVV10", "starting_structure": "a calculated one from the Materials Project"}, "notes_on_the_results": {"notes": ["The calculation failed on ZrI₃ in Pmmn. It has almost no gap in LDA, whose orbitals this tool takes, and the tool is set up only for a clear one."]}, "run_times": {"this_calculation": ["Quantum ESPRESSO, LDA ground states without and with the KZK finite-size correction (16 atoms, 32 k-points, 230 Ry cutoff): 53 min on 32 vCPUs (AMD EPYC)."]}}